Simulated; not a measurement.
{"series": "F between the atoms in 3C-SiC, at each charge, as a scatterer of heat", "what_changes": "the charge", "about": "These values are gathered from the members' own records, and the series may have further members that aren't given here. A pair of members is compared in the methods that have both. The methods disagree on it if two put it in opposite orders, each by more than any stated margin, and it's otherwise too close to tell if one is within that margin. Signs are counted likewise. A percentage is null where the mean size is within the margin. Agreement between methods doesn't show that they're right.", "quantities": [{"quantity": "the thermal resistivity that 1e20 defects per cm³ add at 300 K, in m K/kW", "methods_and_checks": ["Each value is from VASP's force constants in that method, our T-matrix for one defect, and phono3py's Boltzmann equation, with our own sum over the three lowest branches. HSE06 and PBEsol take part of their force constants from r²SCAN, so the three aren't independent. Scattering by free carriers is left out, and for dopants that give them the measured added resistivity is typically four times r²SCAN's. For other impurities r²SCAN's is typically off by a factor of 1.6, either way. Both missed our pass mark of 1.5. Defects nearly always lower the conductivity, so the tally of signs says little here."], "members": [{"member": "a charge of +1", "note": "It's rough in every method, for a reason that its own record gives.", "r²SCAN": 1.48, "HSE06": 1.54, "PBEsol": 1.64}, {"member": "a charge of −1", "r²SCAN": 1.37, "HSE06": 1.34, "PBEsol": 1.46}], "agreement": {"all methods": {"on_each_member's_sign": {"agree": 2, "disagree": 0}, "on_each_pair's_order": {"agree": 1, "disagree": 0}}, "HSE06 against r²SCAN": {"on_each_member's_sign": {"agree": 2, "disagree": 0}, "on_each_pair's_order": {"agree": 1, "disagree": 0}, "mean_difference": 0.015, "mean_absolute_difference_as_percent_of_the_mean_size": 3.2, "mean_absolute_difference_in_changes_between_members_as_percent_of_their_mean_size": 81.8}, "PBEsol against r²SCAN": {"on_each_member's_sign": {"agree": 2, "disagree": 0}, "on_each_pair's_order": {"agree": 1, "disagree": 0}, "mean_difference": 0.125, "mean_absolute_difference_as_percent_of_the_mean_size": 8.8, "mean_absolute_difference_in_changes_between_members_as_percent_of_their_mean_size": 63.6}}}, {"quantity": "the fall in the conductivity, as a mean over directions, at 300 K with 1e20 defects per cm³, in per cent", "methods_and_checks": ["Each value is from VASP's force constants in that method, our T-matrix for one defect, and phono3py's Boltzmann equation, with our own sum over the three lowest branches. HSE06 and PBEsol take part of their force constants from r²SCAN, so the three aren't independent. Scattering by free carriers is left out, and for dopants that give them the measured added resistivity is typically four times r²SCAN's. For other impurities r²SCAN's is typically off by a factor of 1.6, either way. Both missed our pass mark of 1.5. Defects nearly always lower the conductivity, so the tally of signs says little here."], "members": [{"member": "a charge of +1", "note": "It's rough in every method, for a reason that its own record gives.", "r²SCAN": 41.4, "HSE06": 44.4, "PBEsol": 43.2}, {"member": "a charge of −1", "r²SCAN": 39.5, "HSE06": 40.8, "PBEsol": 40.3}], "agreement": {"margin": 1.0, "all methods": {"on_each_member's_sign": {"agree": 2, "disagree": 0}, "on_each_pair's_order": {"agree": 1, "disagree": 0}}, "HSE06 against r²SCAN": {"on_each_member's_sign": {"agree": 2, "disagree": 0}, "on_each_pair's_order": {"agree": 1, "disagree": 0}, "mean_difference": 2.15, "mean_absolute_difference_as_percent_of_the_mean_size": 5.3, "mean_absolute_difference_in_changes_between_members_as_percent_of_their_mean_size": 89.5}, "PBEsol against r²SCAN": {"on_each_member's_sign": {"agree": 2, "disagree": 0}, "on_each_pair's_order": {"agree": 1, "disagree": 0}, "mean_difference": 1.3, "mean_absolute_difference_as_percent_of_the_mean_size": 3.2, "mean_absolute_difference_in_changes_between_members_as_percent_of_their_mean_size": 52.6}}}]}